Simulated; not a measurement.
{"formula": "LiPt2CdGa2", "space_group": "P-3m1", "property": "orbital make-up of the electronic states", "method": {"name": "r²SCAN, with Löwdin's projections of the states", "program": "our DFT code", "known_error": "In our tests on 61 crystals, our DFT code and VASP agreed within 0.05 eV on a centre and 1 point on a share nine times in ten, but another choice of orbitals often changes a share by 10 to 60% of itself, and typically moves a centre by 0.1 eV, or by 0.3 for an early metal's d and 0.7 for a metal's p."}, "notes": ["Our DFT code projects the states on free atoms' orbitals, made orthogonal by Löwdin's method, and our own script averages over energy, so counts and shares are approximate.", "A shell's centre is the mean energy of the middle 80% of its filled states, over all its element's atoms, and its marks are the means around their 10% and 90% points. Its count includes its share of the bonds, so a formally empty shell has one too.", "In our tests against measurement (in arXiv:1505.05245 and arXiv:2007.11150), r²SCAN put the d states of Zn and Cd 1.6 to 3.2 eV too high.", "Energies are from the Fermi level, and states are counted down to −12 eV, or −17 for Cd 4d, Ga 4s and Ga 4p. A shell may have gaps between its marks, so its centre is a mean and needn't be a level. Weight in a distant band can pull a mark far out, and the centre too.", "Densities of states are of both spins, and are converged to about 5%, except beside narrow peaks and in dips. Those at the Fermi level are averaged over about 0.1 eV, so beside a steep edge they take in its tail.", "The rest of the states lies in shells that aren't named, such as most elements' outer s, or in no orbital, as between the atoms. Most metals' empty p shells aren't projected on, so their neighbours' counts and shares take in part of that weight.", "These states are calculated without spin–orbit coupling, which would split Pt 5d."], "structure": {"cell": {"a": 4.352, "c": 5.745}, "sites": [["Li", "1a", 0, 0, 0], ["Pt", "2d", "1/3", "2/3", 0.2587], ["Cd", "1b", 0, 0, 0.5], ["Ga", "2d", "1/3", "2/3", 0.8084]], "relaxed_in": "r²SCAN", "starting_structure": "a calculated one from the Alexandria database"}, "values": {"filled_shells": {"Pt 5d": {"electrons_per_atom": 9.1, "centre_eV": -3.56, "lower_mark_eV": -5.3, "upper_mark_eV": -2.1}, "Cd 4d": {"electrons_per_atom": 9.9, "centre_eV": -9.31, "lower_mark_eV": -9.5, "upper_mark_eV": -8.7}, "Ga 4s": {"electrons_per_atom": 1.3, "centre_eV": -7.06, "lower_mark_eV": -9.7, "upper_mark_eV": -1.9}, "Ga 4p": {"electrons_per_atom": 2.4, "centre_eV": -3.8, "lower_mark_eV": -7.5, "upper_mark_eV": -0.7}}, "states_at_the_fermi_level_per_eV_per_atom": 0.27, "mean_states_per_eV_per_atom_in_ranges_from_the_fermi_level": {"−1.5 to 0 eV": 0.29, "−0.3 to 0 eV": 0.27, "0 to 0.3 eV": 0.27, "0 to 1.5 eV": 0.25}, "shares_at_the_fermi_level_percent": {"Ga 4p": 45, "Pt 5d": 26, "Ga 4s": 9, "Cd 4d": 1, "the rest": 20}, "states_at_the_fermi_level_per_eV_per_atom_of_its_element": {"Pt 5d": 0.21, "Cd 4d": 0.012, "Ga 4s": 0.074, "Ga 4p": 0.37}}, "ground_state": {"method": "r²SCAN", "program": "our DFT code", "energy_above_hull_meV_per_atom": 10, "magnetic_order": "none"}, "notes_on_the_results": {"notes": ["Within 1.5 eV of the Fermi level the density of states, per eV and atom and averaged over about 0.1 eV, is highest (0.31) at −0.70 eV. Within 1.5 eV of the Fermi level it is lowest (0.24) at the upper end of that range."]}, "run_times": {"this_property": ["Our DFT code, r²SCAN single point with density of states (6 atoms, 600 k-points, 3,468-point k-mesh for the density of states): 13 s on 16 vCPUs (Intel Xeon)."]}}